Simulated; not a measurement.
{"fragment": "BH3", "formula": "BH3", "covered_by": "B*, 24 in the cell, or 23.6 a nm²", "face": "Ru(0001)", "about": "Part of a network of reactions for the thermal atomic layer deposition of Ru on itself. The slab was cut from the crystal at rev-vdW-DF2's lattice (a = 2.711, c = 4.276 Å), and is 6.4 Å thick, with its lowest 50% of atoms held. In rev-vdW-DF2's tests of this slab with Cl, CO and an adatom, a finer k-mesh than the energies' moved an energy of adsorption by up to 0.01 eV (0.5%), a wider cell (where the site was the same) by 0.01 eV (0.6%), and more held layers by 0.07 eV (3.3%), where the percentages are of those energies' mean size.", "method": "Plane-wave PAW DFT in our DFT code. rev-vdW-DF2 made the structures and vibrations, from starts that learned potentials proposed, and r²SCAN+rVV10, optB88-vdW and RPBE are single points on those structures. optB88-vdW is close kin to rev-vdW-DF2, so their agreement shows little. RPBE has no dispersion, so it binds large fragments too weakly, to the slab and to each other. A star marks what is adsorbed. Energies are electronic, with no zero-point energy unless they say so. PET-MAD ran with D3 dispersion. The slab is Ru64, with its lowest 32 atoms held, in a cell of 1.02 nm² by 25 Å, with a dipole correction. Its k-mesh is 2×2 shifted for structures and 3×3 shifted for energies, which are extrapolated from a Gaussian smearing of 0.2 eV. Each energy had a search for lower electronic states. rev-vdW-DF2's also tested for a magnet, and the other methods have spin only where it found one. In a bond or a structure the slab's atoms are marked (s) and the layer's (l), and z is from the slab's highest atom under the layer alone. Atoms count as bonded within 1.22 times the sum of their covalent radii plus 0.1 Å, and hollows of different stacking aren't told apart. Wavenumbers are with the slab held still, so by the reduced mass the stretch of a bond to one of its atoms is too low, by up to about half where that atom is much the lighter. The layer is held still too, so the stretch of a heavy atom's bond to one of its light atoms can be several times too low. The layer serves as the surface. Its atoms stay near their places in the lowest arrangement found in which all touch the slab, and none of the slab's moves by over about 1.8 Å. Each energy is taken against that layer alone. Whatever the equation names is added to the whole layer. Whether such a layer would form, or last at a process's temperature, isn't tested here.", "the_layer_alone_in_rev-vdW-DF2": {"copies_by_their_bonds": {"B to 3 Ru": 14, "B to 2 Ru": 7, "B to 1 Ru": 3}, "contacts_of_bonding_length_between_copies": {"B–B": 40}}, "known_errors": ["Against 9 binding energies of H, O and small molecules on Ru, Rh and Ir, derived from measurements, the mean absolute error was 0.33 eV (29% of the mean size) in rev-vdW-DF2, 0.49 (43%) in r²SCAN+rVV10, 0.33 (29%) in optB88-vdW and 0.29 (25%) in RPBE. In rev-vdW-DF2, all of them were too strong. RPBE's error is mostly that of NH₃ and two alkanes, which it binds too weakly or not at all. In rev-vdW-DF2, 7 differences between them of over 0.2 eV (0.61 on average) were 25% off, and 100% had the right sign. So rev-vdW-DF2 missed our pass mark (0.2 eV and 25%, with differences under 50% off and 85% right in sign). Trends between faces are barely tested. No measured case had a halogen, a precursor or a large ligand, or was on Mo or a compound.", "That check is of clean faces. Among spectators only two values were checked, water's binding among O on Ru and CO's barrier to burning among O on Rh (with 0.44 of a layer, against the measured 0.5), and the mean absolute error was 0.18 eV (20% of the mean size) in rev-vdW-DF2, 0.33 (37%) in r²SCAN+rVV10, 0.18 (21%) in optB88-vdW and 0.27 (30%) in RPBE. These are too few for a pass.", "A lower arrangement may exist. A fragment that is no step's reactant has seldom had such a start.", "Of 161 random states and tops on covered faces, a search twice as long from another seed found one lower by over 0.1 eV for 29 (18%), by 1.12 eV at most, and only a higher one for 25. It found one for 1 of the 2 that had none.", "In 14 random cases with no spin in the narrower cells, VASP's r²SCAN+rVV10 gave the saddles' heights over their two ends within 0.008 eV of this program's on average (1.0% of their mean size), and 0.04 eV at worst."], "search": "The learned potential PET-MAD relaxed 32 starts, and then 16 changes to the lowest. Another learned potential relaxed the lowest again, with more starts. DFT relaxed 5 of the proposed structures.", "reaction": "BH3(g) → BH3*", "its_energy_eV": {"covered": {"rev-vdW-DF2": -1.87, "r²SCAN+rVV10": -2.05, "optB88-vdW": -1.81, "RPBE": -1.47, "range": "0.58 eV, 32% of their mean size (0.24 eV without RPBE)", "signs": "agree"}, "clean": {"rev-vdW-DF2": -3.0, "r²SCAN+rVV10": -3.34, "optB88-vdW": -2.76, "RPBE": -2.37}}, "rise_from_the_clean_face_eV": {"r²SCAN+rVV10": 1.29, "optB88-vdW": 0.95, "RPBE": 0.9, "signs": "agree"}, "in_rev-vdW-DF2": {"bonded": "B to 2 B; H to 1 B", "bonded_on_the_clean_face": "B to 3 Ru; H to 1 Ru (×3)", "bonds_to_the_slab_Å": {"B1–B(l)": [1.77, 1.8], "H3–B(l)": [1.26]}, "own_bonds_Å": {"B1–H2": 1.2, "B1–H3": 1.49, "B1–H4": 1.2}, "bader_charge_e": -0.21, "bader_charges_e": {"B1": 1.43, "H2": -0.56, "H3": -0.53, "H4": -0.55}, "work_function_eV": {"the_layer_alone": 5.24, "with_it": 5.14}, "structure_Å": "B1 0.00 0.00 3.23; H2 -0.60 -1.03 3.33; H3 1.42 -0.44 3.27; H4 0.02 0.79 4.14; B(l) 1.39 0.02 2.10; B(l) -0.02 0.79 1.65"}, "doubts": ["Some of these results are doubtful; see the notes after them."], "notes_on_the_results": {"doubts": ["BH3* moves an atom of the slab or the layer by 1.21 Å, so it doesn't simply lie on the face as that was cut."]}, "run_times": ["a search for a fragment's layers with the learned potential PET-MAD (88 atoms): 1,464 s on 16 vCPUs (AMD EPYC).", "anneals by molecular dynamics, and relaxations with a learned potential, and not DFT (88 atoms): 87 s on one shared H100.", "relaxations with a learned potential, and not DFT, 2 runs (88 to 92 atoms): 2 to 15 s each on one shared H100.", "rev-vdW-DF2 relaxation of a slab in our DFT code, 10 runs (88 to 92 atoms): 61 to 256 s each on 16 vCPUs (AMD EPYC, Intel Xeon).", "rev-vdW-DF2 single point on a slab in our DFT code, with a search for lower electronic states, 6 runs (88 to 92 atoms): 57 to 658 s each on 16 vCPUs (AMD EPYC, Intel Xeon).", "a search for a fragment's poses with the learned potential PET-MAD (92 atoms): 266 s on 16 vCPUs (Intel Xeon).", "r²SCAN+rVV10 single point on a slab in our DFT code, with a search for lower electronic states, 3 runs (88 to 92 atoms): 136 to 493 s each on 16 vCPUs (AMD EPYC, Intel Xeon).", "optB88-vdW single point on a slab in our DFT code, with a search for lower electronic states, 3 runs (88 to 92 atoms): 52 to 95 s each on 16 vCPUs (AMD EPYC, Intel Xeon).", "RPBE single point on a slab in our DFT code, with a search for lower electronic states, 3 runs (88 to 92 atoms): 97 to 149 s each on 16 vCPUs (Intel Xeon).", "rev-vdW-DF2 force constants of an adsorbate by finite differences in our DFT code (92 atoms): 842 s on 16 vCPUs (Intel Xeon)."]}